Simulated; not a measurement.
{"formula": "KBaAsS3", "space_group": "P2_1/c", "property": "spin–orbit splittings at the band edges", "method": {"name": "r²SCAN with spin–orbit coupling", "program": "dft", "known_error": "In our tests on 11 semiconductors with no atom heavier than tellurium, r²SCAN's split-off energies were typically 5% under the measured ones (in Carrier and Wei, arXiv:cond-mat/0403409), while its gaps are usually too narrow, and its spin splittings have had only one test against measurement (Sakano et al., arXiv:1205.3005)."}, "notes": ["The bands, and so the gap, were made self-consistent with spin–orbit coupling, with no atom moved.", "The crystal has an inversion, which with time reversal keeps every level twofold, so no band's spins are split.", "Coordinates of k are in the reciprocal axes of the conventional cell.", "The remaining notes are on the crystal's structure and ground state.", "The gap in r²SCAN+rVV10 is typically 20 to 30% too narrow, by our tests."], "values": {"r²SCAN_gap_without_the_coupling_eV": 2.42, "r²SCAN_gap_with_the_coupling_eV": 2.42, "valence_top_at": "zone-boundary point k = (0.5, 0, 0)", "conduction_bottom_at": "near k = (0.21, 0, 0.13)", "valence_spin_splitting_meV": 0, "valence_spin_splitting_coefficient_α_eV_Å": 0, "conduction_spin_splitting_meV": 0, "conduction_spin_splitting_coefficient_α_eV_Å": 0}, "structure": {"cell": {"a": 8.872, "b": 8.87, "c": 8.946, "beta": 107.76}, "sites": [["K", "4e", 0.0957, 0.0963, 0.207], ["Ba", "4e", 0.4223, 0.7179, 0.4663], ["As", "4e", 0.2537, 0.0374, 0.6416], ["S", "4e", 0.1482, 0.694, 0.1031], ["S", "4e", 0.2245, 0.0959, 0.8748], ["S", "4e", 0.4768, 0.012, 0.2777]], "relaxed_in": "r²SCAN+rVV10", "starting_structure": "a guess, made by putting other elements into another crystal's structure, and relaxing or resizing it with learned potentials"}, "ground_state": {"method": "r²SCAN+rVV10", "program": "dft", "energy_above_hull_meV_per_atom": 0, "magnetic_order": "none"}, "notes_on_the_results": {"notes": ["Without the coupling, neither edge is a threefold level that lies clear of the other bands, so no split-off energy is given."]}, "run_times": {"this_property": ["r²SCAN single point (24 atoms, 16 k-points): 7 s on 4 vCPUs (AMD EPYC).", "r²SCAN single point (24 atoms, 72 k-points): 17 s on 16 vCPUs (Intel Xeon).", "r²SCAN single point with band energies, 3 runs (24 atoms, 16 k-points): from 9 s (bands at 40 k-points) to 17 s (bands at 70 k-points) on 16 vCPUs, summing to 41 s.", "r²SCAN+SOC single point with band energies (24 atoms, 16 k-points, with a search for the band edges over many further k-points): 49 s on 16 vCPUs (Intel Xeon).", "Together these used 29 vCPU-minutes."]}}